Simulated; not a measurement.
{"formula": "BaYZn3GaO7", "space_group": "P6_3mc", "property": "point defect", "of": {"defect": "Ga vacancy"}, "method": {"name": "r²SCAN supercell at one k-point, searched from several starting structures in PBEsol, corrected for its size, and set against HSE06's band edges", "program": "VASP 6.6.1, with our DFT code for the band edges and the permittivity, and pydefect 0.10.1 for the correction"}, "notes": ["Charges from +3 to −3 were calculated, in a supercell of 78 atoms whose images lie 10.3 Å apart. There, at one mean-value k-point, away from Γ, VASP relaxed 23 defect structures with PBEsol, and then, with r²SCAN, the best at each charge that the defect held. A relaxation stops, often at its first step in the second functional, once it is predicted to gain under 4 meV more in the first or 8 meV in the second, and that gain is counted. One that runs out of steps may have up to 50 meV left. The size correction (after Kumagai and Oba) uses a static permittivity of 16 to 33 by axis.", "Only the nearest neighbours are listed, so longer bonds may be left out.", "The remaining notes are on the crystal's structure and ground state.", "The gap in r²SCAN is typically 20 to 30% too narrow, by our tests."], "caution": "Some of these results are doubtful; see the notes after them.", "structure": {"cell": {"a": 6.336, "c": 10.304}, "sites": [["Ba", "2b", "1/3", "2/3", 0], ["Y", "2b", "1/3", "2/3", 0.3488], ["Zn", "6c", 0.1708, 0.8292, 0.6643], ["Ga", "2a", 0, 0, 0.4137], ["O", "2a", 0, 0, 0.2326], ["O", "6c", 0.1588, 0.8412, 0.4719], ["O", "6c", 0.4929, 0.5071, 0.2144]], "relaxed_in": "r²SCAN", "starting_structure": "a calculated one from the Materials Project"}, "values": {"stable_charges": null, "transition_levels": null, "formation_energy_with_fermi_level_at_valence_band_top_eV": null, "formation_energy_with_fermi_level_in_mid_gap_eV": null}, "ground_state": {"method": "r²SCAN", "program": "our DFT code", "energy_above_hull_meV_per_atom": 0, "magnetic_order": "none"}, "notes_on_the_results": {"notes": ["The band edges are HSE06's, by our DFT code, 4.0 eV apart. Aligned by the mean electrostatic potential, HSE06's valence-band top lies 0.87 eV below r²SCAN's, and its conduction-band bottom 0.31 eV above r²SCAN's, whose gap is 2.84 eV with the supercell's settings. Unless it is said below, a deep level stays put while those edges move, so its depth changes by that edge's shift.", "The defect's levels aren't settled, since at a charge of +1, 0 and −3 the whole cell rearranged. Started from the same rearrangement, the perfect supercell falls by 0.47 eV in PBEsol, so at the search's rough settings the crystal itself isn't stable.", "The study goes on without counting those runs of the defect, so none of the numbers below is settled. That leaves no calculated state at a charge of −3, though one there may be stable. It may lie far lower, so any formation energy below may be far too high, and any charge beyond those that were calculated is a guess. Started from the distortion around one of the defect's states, the perfect supercell falls by 0.47 eV in PBEsol, and each state's energy may hold a gain of that kind. As the Fermi level rises through the gap, the defect's charge goes from +3 to +2, then +1, then −1. (+3/+2) lies 0.56 eV above the valence-band top and 3.46 eV below the conduction-band bottom. (+2/+1) lies 0.88 eV above the valence-band top and 3.14 eV below the conduction-band bottom. (+1/−1) lies 1.46 eV above the valence-band top and 2.56 eV below the conduction-band bottom. It takes more than one electron at once, but there the charge 0 lies 0.06 eV higher, so near that a negative U isn't shown.", "At a charge of −1, its 4 nearest O (at first 1.85 Å away) move by up to 0.7 Å outwards and 0.2 Å inwards, and two O have formed a bond of 1.52 Å. At a charge of +1, one O atom nearby moves 2.1 Å, into the empty site, and then has 2 O at 1.47 Å. At a charge of +2, with one unpaired electron and 64% of the atoms' spin on three O, one O atom nearby moves 2.0 Å, into the empty site, and then has 2 O at 1.40 Å. At a charge of +3, one O atom nearby moves 1.7 Å, into the empty site, and then has 2 O at 1.42 to 1.45 Å, while one other O atom moves 1.6 Å towards the site, and 4 atoms have between them formed 3 O–O bonds of 1.42 to 1.47 Å.", "Formation energy, not settled: 3.93 eV with the Fermi level in mid-gap (1.58 eV at the valence-band top and 1.92 eV at the conduction-band bottom), under the conditions of growth that favour the defect most, with a chemical potential, counted from the element at 0 K, of −4.35 eV for Ga, in equilibrium with O₂ gas at 1000 K and 1 bar, solid ZnO from the Materials Project, solid BaZnO₂ from the Materials Project and solid Ba₅Y₈Zn₄O₂₁ from the Materials Project. Under the conditions that favour it least, it costs 3.83 eV more.", "At a charge of +1 the defect can capture an electron from the conduction-band bottom, which frees 2.51 eV. Its luminescence isn't settled, since with the atoms held the charge of 0 didn't stay on the defect, so these numbers are only for information. The atoms then rearrange, by 15.3 amu^½ Å in mass-weighted distance, and give 2.88 eV to phonons, which is more than that, so it gives off no light. Of that relaxation, 0.32 eV is the correction for the cell's size, mostly for the ions' polarisation beyond it. The motion and its forces are only those within the cell. An atom moves by 1.5 Å or more, so that distance is too long if a like site lies nearer. By the forces that set off that motion, the phonons' mean energy is 10 meV, and so the Huang–Rhys factor is 289. The two states' parabolas cross 0.01 eV up, which is the classical barrier to capture without light. Any error in HSE06's gap passes into these energies. This capture is at the level (+1/0), 1.52 eV above the valence-band top and 2.51 eV below the conduction-band bottom. That isn't among the levels above, since the state at a charge of 0 misses being stable by 0.06 eV where it comes nearest. In that state, with one unpaired electron and 88% of the atoms' spin on two O, one O atom nearby moves 1.0 Å, and then has 1 O at 1.36 Å, while 3 other O atoms move 0.5 to 1.0 Å.", "At a charge of +1, 0, −1 and −3 at least one starting structure didn't settle, or rearranged the whole cell, and is left out. At a charge of −1 or above, the vacancy's holes can bond the anions around it in many ways. So further starting structures brought those anions together, or moved one towards the empty site. The most promising new structures, if any, were also relaxed in r²SCAN, and count where it finds them clearly lower. A still lower one isn't ruled out.", "These further numbers aren't settled. States at a charge of +1, 0 and −3 aren't counted, since the whole cell rearranged. If they are counted, then by r²SCAN's own states, at +3, +2, +1, 0, −1 and −3, (+3/+1) lies 0.55 eV above the valence-band top, (+1/0) lies 1.41 eV above the valence-band top and (0/−3) lies 1.45 eV above the valence-band top. A rearranged cell's energy may include the 0.47 eV that the perfect supercell gains too. The formation energy in mid-gap is then 2.41 eV, under the conditions of growth that favour the defect most."], "on_the_method": {"known_error": "This sort of defect wasn't checked systematically, but donors' levels deeper than 0.1 eV were 0.4 eV from measured ones on average, and anion vacancies' 0.6 eV; formation energies were 0.5 eV off for Schottky and Frenkel pairs, nearly all in halides, and a like calculation of neutral oxygen vacancies was 0.8 eV off."}}, "run_times": {"this_property": ["Our DFT code, r²SCAN single point (26 atoms, 48 k-points): 32 s on 4 vCPUs (AMD EPYC).", "Our DFT code, HSE06 single point (26 atoms, 48 k-points): 83 s on 16 vCPUs (AMD EPYC).", "Our DFT code, r²SCAN single point with band energies (26 atoms, 75 k-points, bands at 4 k-points): 23 s on 4 vCPUs (AMD EPYC).", "Our DFT code, r²SCAN DFPT Γ-point phonons, permittivity and Born charges with their ground state (26 atoms, 75 k-points, further k-points of its own for the field's response): 2.0 min on 16 vCPUs (AMD EPYC).", "pydefect, finite-size charge corrections, 29 runs: 2 to 5 s each on 4 vCPUs, summing to 71 s.", "Its runs, timed or not, include those on the perfect crystal, and any on an element, but not those behind its hull of competing phases."]}}